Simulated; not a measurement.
{"formula": "FrLiAmO3", "space_group": "Cmcm", "property": "electric field gradients and quadrupole couplings", "method": {"name": "r²SCAN", "program": "dft", "known_error": "In our tests on 74 crystals, none a known magnet or with a U, 83 quadrupole couplings lay typically 10% from the measured ones, but small ones can be far off, and in four salts with nearly degenerate d orbitals Fe's Mössbauer splittings were mostly 1.6 to 3 times too large."}, "notes": ["The gradients are for atoms at rest. Vzz is the tensor's principal value of largest size. A coupling is the size of eQVzz/h, for the isotope's tabulated quadrupole moment Q (Stone, IAEA, INDC(NDS)-0833, 2021). A site's number counts its element's sites in the structure's order.", "Spin–orbit coupling is left out, which can move the gradients at and beside Am. In our tests it moved some heavy elements' by next to nothing, and Bi's in Bi₂Se₃ by over half.", "We haven't compared a gradient at Fr with measurement, so the known error doesn't cover it.", "The gradients are those of the magnetic state, whose order, uneven filling of the orbitals or slight distortion can give a site a gradient or an asymmetry that the structure's symmetry forbids. Where it makes a site's atoms differ, the largest is given. An NQR line leaves out the hyperfine field of that order, which would split it.", "The remaining notes are on the crystal's structure and ground state.", "Nearly all the compounds of Am and Fr from which the hull is built are copies of like elements' compounds, so a missing competing phase is likelier than usual.", "A partly filled 5f shell has several states in r²SCAN, and a calculation can end in one that is up to 0.1 eV per atom above the lowest, with another gap and another ranking of the magnetic orders. In our tests against measurement, r²SCAN bound trivalent americium too weakly, by about 0.8 eV for each Am atom, and tetravalent by 0.4. So it can make americium divalent where it really isn't.", "The ground state's moments on americium are the spins alone, without the orbital moments that spin–orbit coupling brings. In trivalent americium, the usual kind, the orbital moment cancels the spin, so americium may really have no moment.", "r²SCAN can give a metal moments that are too large, or that the real one lacks, and can choose the wrong order."], "caution": "Some of these results are doubtful; see the notes after them.", "structure": {"cell": {"a": 3.577, "b": 13.296, "c": 8.93}, "sites": [["Fr", "4c", 0, 0.2656, 0.25], ["Li", "4c", 0, 0.5421, 0.25], ["Am", "4a", 0, 0, 0], ["O", "4c", 0, 0.9734, 0.25], ["O", "8f", 0, 0.4033, 0.5503]], "relaxed_in": "r²SCAN", "starting_structure": "a guess, made by putting other elements into another crystal's structure, with its cell estimated from like compounds, by learned potentials and a fit to DFT's volumes"}, "values": {"sites": {"Fr": {"Vzz_1e21_V_per_m2": 22.2, "asymmetry": 0.62}, "Li": {"Vzz_1e21_V_per_m2": 0.15, "asymmetry": 0.67, "Vzz_axis": "along b", "isotope": "7Li", "quadrupole_coupling_size_MHz": 0.15, "highest_NQR_line_MHz": 0.08}, "Am": {"Vzz_1e21_V_per_m2": null}, "O1": {"Vzz_1e21_V_per_m2": 1.83, "asymmetry": 0.39, "isotope": "17O", "quadrupole_coupling_size_MHz": 1.13, "highest_NQR_line_MHz": 0.33}, "O2": {"Vzz_1e21_V_per_m2": -2.29, "asymmetry": 0.79, "isotope": "17O", "quadrupole_coupling_size_MHz": 1.42, "highest_NQR_line_MHz": 0.389}}}, "ground_state": {"method": "r²SCAN", "program": "dft", "energy_above_hull_meV_per_atom": 0, "magnetic_order": "ferromagnetic", "kind_of_order_is_decided_in_this_method": false}, "notes_on_the_results": {"notes": ["In 10²¹ V/m², Vzz comes out as +60.5 (asymmetry 0.48) at Am. That isn't given as a value, since the f shell may be partly filled, and this calculation can't be relied on for which of its orbitals are filled.", "At Fr, O1 and O2, a coarser mesh of k-points may change the gradient by up to a quarter, or by 0.04 × 10²¹ V/m² where it is small.", "The remaining notes are on the crystal's structure and ground state.", "The magnetic order is undecided, since the lowest states are too close to rank with confidence.", "r²SCAN puts the filled 5f levels of americium too high and the empty ones too low, which can close a gap, and then makes its magnetic order unreliable. Such salts are usually insulators, so the real crystal may well have a gap."]}, "run_times": {"this_property": ["r²SCAN single point with electric field gradients, 2 runs (12 atoms, spin-polarised): 71 s (432 k-points) and 2.1 min (864 k-points) on 16 vCPUs (Intel Xeon)."]}}